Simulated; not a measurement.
{"formula": "Ag3Mg2(PO4)3", "space_group": "C2/c", "property": "refractive index and optical absorption", "method": {"name": "r²SCAN by independent particles, moved to HSE06's gap, without excitons, local fields, phonons or spin–orbit coupling", "program": "dft", "known_error": "Our tests don't cover a spectrum that fails its checks."}, "notes": ["Coordinates of k are in the reciprocal axes of the conventional cell.", "The remaining notes are on the crystal's structure and ground state.", "r²SCAN can choose the wrong magnetic order, or give one to a crystal that really has none."], "caution": "Some of these results are doubtful; see the notes after them.", "values": {"refractive_index_at_589_nm": null, "onset_of_direct_absorption_at_1_per_μm_eV": null}, "structure": {"cell": {"a": 12.396, "b": 12.598, "c": 6.468, "beta": 115.87}, "sites": [["Ag", "4a", 0, 0, 0], ["Ag", "4e", 0, 0.2661, 0.25], ["Ag", "4e", 0, 0.5132, 0.25], ["Mg", "8f", 0.2257, 0.3408, 0.1382], ["P", "4e", 0, 0.7874, 0.25], ["P", "8f", 0.2401, 0.395, 0.6426], ["O", "8f", 0.0502, 0.2858, 0.964], ["O", "8f", 0.0932, 0.1388, 0.7264], ["O", "8f", 0.1243, 0.0888, 0.2911], ["O", "8f", 0.1752, 0.4976, 0.1134], ["O", "8f", 0.1855, 0.3374, 0.4093], ["O", "8f", 0.2256, 0.3255, 0.8232]], "relaxed_in": "r²SCAN", "starting_structure": "a guess, made by putting other elements into another crystal's structure, and relaxing or resizing it with learned potentials"}, "ground_state": {"method": "r²SCAN", "program": "dft", "energy_above_hull_meV_per_atom": 3, "magnetic_order": "ferrimagnetic"}, "notes_on_the_results": {"notes": ["The unshifted direct gap is under 0.15 eV. The dipoles grow as one over that gap, and a shift doesn't shrink them, so the absorption near the edge can be far too high. So none of the figures in these notes is given as a value.", "Optical spectrum by independent particles, in the DFT code with r²SCAN, without excitons, local fields, phonons or spin–orbit coupling. Every transition is moved up by 1.05 eV, which makes the least direct gap 1.12 eV, as in HSE06. That is also its band gap, to within 0.02 eV.", "The transition across r²SCAN's least direct gap, at the zone-boundary point k = (0.5, 0.5, 0), is forbidden or nearly so: its Kane energy 2|p|²/m is under 0.01 eV. No transition at that point up to 3.0 eV higher has a mean Kane energy of 1 eV.", "Averaged over polarisations, absorption reaches 1 per μm (10⁴ cm⁻¹) at 1.13 eV, which is 0.01 eV above the band gap of 1.11 eV, and 10 per μm at 1.31 eV. At 589 nm (2.10 eV) it is 31 per μm.", "The polarisations' onsets lie close together: their spread, from where one reaches 1 per μm to where all do, is 0.06 eV.", "Up to 8 eV, the mean ε₂, smoothed by 0.1 eV, has peaks of 8.9 at 1.5 eV, 6.7 at 2.2 eV and 0.73 at 5.1 eV.", "With the ions held, the mean permittivity is 6.43 in the static limit, for a long-wave index of 2.54 and a birefringence of 0.793. At 589 nm the mean refractive index is 2.54 (2.51 nearly perpendicular to the bc plane, 2.23 along b and 2.89 at 5° from c), with a birefringence of 0.658. That photon's energy lies above the direct gap, so the index there is the real part of a complex one, and can change fast with the wavelength. The mean index doesn't rise from 656 nm to 486, where it is 2.15 and 1.24, so it has no Abbe number.", "Sunlight (AM1.5G) offers 43.9 mA/cm² above the band gap of 1.11 eV, of which a film 500 nm thick on a mirror, with no reflection at its front, absorbs 43.1. With only the radiative loss of a perfect absorber with that gap, the film's efficiency would be 32.6%.", "The shift exceeds the gap that it corrects, so the strength of the absorption near the edge is uncertain. In a magnet one shift for all transitions is crude, and those within an ion's own shell, which colour many such crystals, are missing. Local fields, which are strong in a molecule or a molecular ion, would lower the index most along its bonds, and can halve the birefringence.", "The remaining notes are on the crystal's structure and ground state.", "Its opposed Ag moments are equal, as in an antiferromagnet, and it counts as ferrimagnetic only because no symmetry relates their sites.", "Without a U, the gap in r²SCAN of a compound with moments on an open d shell can be several times too narrow."]}, "run_times": {"this_property": ["HSE06 single point with band energies (40 atoms, 18 k-points, bands at 8 k-points, spin-polarised): 1.7 min on 16 vCPUs (AMD EPYC).", "r²SCAN single point with independent-particle optics (40 atoms, 224 k-points, 112-point k-mesh for the optics, 269 bands, k·p interpolation between the k-points, spin-polarised): 3.9 min on 16 vCPUs (AMD EPYC).", "r²SCAN single point with independent-particle optics (40 atoms, 224 k-points, 1 k-point for the optics, 45 empty bands, spin-polarised): 3.0 min on 16 vCPUs (AMD EPYC).", "Together these used 2.3 vCPU-hours."]}}